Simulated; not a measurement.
{"formula": "BaCu4VO(PO4)4", "space_group": "P42_12", "property": "relaxed structure and formation energy", "method": {"name": "r²SCAN+U (U = 1 eV on V)", "program": "dft", "known_error": "On oxides and halides with a U in our tests, it missed measured formation enthalpies by 0.03 eV per atom and volumes by 1% on average. Its competing phases and elements may have used any of our builds. Put on one zero, their energies agreed within 0.13 meV per atom in nine of ten, but about one magnetic run in fifty ended in another state."}, "notes": ["A learned potential took the relaxation's first steps, and DFT finished it. No distortion of lower symmetry was looked for, except any that an order of spins or orbitals brings, so the crystal may be unstable against one.", "The hull is built from a list of measured and predicted phases of these elements, in the same method. Most of those were relaxed by a learned potential and then loosely by DFT, which in a few left the potential's cell as it was.", "The energies of the metals with a U, and of O₂, F₂ and Cl₂, each have a shift that is fitted to measured formation enthalpies.", "A label such as O1 counts that element's sites, in the structure's order.", "Our list of phases has no other structure of this formula, so none was compared.", "r²SCAN binds monovalent Cu in oxides too weakly against divalent Cu and the metal, by about 0.1 eV for each Cu atom in our test against measurement. So it makes Cu₂O unstable against CuO and Cu, though the real one is stable.", "Its gap is called direct or indirect in the zone of the magnetic cell, which is twice as large as the crystal's primitive cell and folds its bands.", "r²SCAN+U can choose the wrong magnetic order, or give one to a crystal that really has none."], "caution": "Some of these results are doubtful; see the notes after them.", "values": {"formation_energy_eV_per_atom": -2.191, "energy_above_hull_meV_per_atom": 0, "band_gap_eV": 1.13, "gap_is_direct": true, "least_direct_gap_eV": 1.13, "density_g_per_cm3": 4.24, "volume_Å3_per_atom": 12.17, "magnetic_order": "antiferromagnetic", "kind_of_order_is_decided_in_this_method": true, "net_moment_μB_per_formula_unit": 0.0, "dimensions_of_bonding": 3, "is_polar": false, "nearest_neighbours_Å": {"P–O": 1.53, "V–O": 1.63, "Cu–O": 1.91, "Ba–O": 2.73}, "neighbours": {"Ba": "12 O (4 at 2.73, 4 at 2.91 and 4 at 3.37 Å)", "Cu": "5 O (1 at 1.91, 3 at 1.94 and 1 at 2.67 Å) [CuO₄ square; 2 more O at 3.16 to 3.19 Å]", "V": "5 O (1 at 1.63 and 4 at 1.95 Å) [VO₅ square pyramid]", "P": "4 O (2 at 1.53, 1 at 1.54 and 1 at 1.57 Å)", "O1": "1 V at 1.63 Å and 4 Cu at 2.67 Å", "O2": "1 P at 1.53 Å, 1 V at 1.95 Å (P–O–V 139°) and 1 Ba at 3.37 Å", "O3 and O5": "1 P at 1.53 to 1.54 Å, 1 Cu at 1.91 to 1.94 Å (P–O–Cu 122 to 127°) and 1 Ba at 2.73 to 2.91 Å", "O4": "1 P at 1.57 Å and 2 Cu at 1.94 Å"}, "shortest_distances_of_other_pairs_Å": {"Cu–Cu": 3.18, "Ba–P": 3.71, "Cu–V": 3.8, "Ba–Cu": 3.86}, "lowest_mixture_of_other_formulas": [{"formula": "Cu3(PO4)2", "space_group": "P-1", "share_of_atoms": 0.481, "formation_energy_eV_per_atom": -1.758, "structure_is_from": "the Materials Project"}, {"formula": "BaV(PO4)2", "space_group": "C2/m", "share_of_atoms": 0.444, "formation_energy_eV_per_atom": -2.812, "structure_is_from": "OQMD"}, {"formula": "CuO", "space_group": "C2/c", "share_of_atoms": 0.074, "formation_energy_eV_per_atom": -0.845, "structure_is_from": "the Materials Project"}], "energy_above_that_mixture_meV_per_atom": -32}, "measured": ["Measured at an unlisted temperature: a = 9.560 Å and c = 7.160 Å (Meyer and Müller-Buschbaum, Zeitschrift für anorganische und allgemeine Chemie, 1997; COD 2002840). The relaxed volume is 0.4% larger. In the measured cell, the relaxed fractional coordinates put every atom within 0.07 Å of its measured place.", "Measured: volume 12.12 Å³/atom (diffraction)."], "structure": {"cell": {"a": 9.558, "c": 7.192}, "sites": [["Ba", "2a", 0, 0, 0], ["Cu", "8g", 0.0167, 0.2653, 0.4048], ["V", "2c", 0, 0.5, 0.9782], ["P", "8g", 0.1865, 0.7221, 0.7378], ["O", "2c", 0, 0.5, 0.2048], ["O", "8g", 0.0986, 0.6695, 0.9008], ["O", "8g", 0.1197, 0.8409, 0.2722], ["O", "8g", 0.1329, 0.6532, 0.5525], ["O", "8g", 0.1584, 0.1836, 0.2438]], "relaxed_in": "r²SCAN+U (U = 1 eV on V)", "before_relaxation": {"source": "a measured one from the Crystallography Open Database", "space_group": "P42_12", "cell": {"a": 9.56, "c": 7.16}, "sites": [["Ba", "2a", 0, 0, 0], ["Cu", "8g", 0.0152, 0.2639, 0.407], ["V", "2c", 0, 0.5, 0.977], ["P", "8g", 0.1886, 0.7207, 0.7391], ["O", "2c", 0, 0.5, 0.2035], ["O", "8g", 0.1036, 0.6666, 0.9057], ["O", "8g", 0.1214, 0.838, 0.2707], ["O", "8g", 0.1336, 0.6525, 0.5535], ["O", "8g", 0.156, 0.1838, 0.2468]]}}, "notes_on_the_results": {"notes": ["Through its 12 O, Ba shares edges with 4 Cu and 4 P, and corners with 4 V and 4 P. Through its 5 O, Cu shares edges with 1 Ba and 2 Cu, and corners with 1 Cu (Cu–O–Cu 115°), 1 V and 4 P. Through its 5 O, V shares corners with 4 Ba, 4 Cu and 4 P. Through its 4 O, P shares an edge with 1 Ba, and corners with 1 Ba, 4 Cu and 1 V.", "The formation energy is relative to bcc Ba, fcc Cu, V's fitted energy, black P (measured enthalpies usually start from red P or else from white P, which lies higher) and O₂'s fitted energy.", "The relaxed crystal is itself among the listed phases, one from the Materials Project, and the Materials Project or the COD lists a sample in its space group.", "Occupations of the d shells' natural orbitals, out of 1 for each spin, with U = 1 eV on V: V, majority 0.97, 0.34, 0.30, 0.29, 0.22 and minority 0.29, 0.24, 0.23, 0.21, 0.08.", "The electrons with a U may settle in several states, and this is the lowest that a search found in this cell.", "The crystal has moments on Cu, which has no U, and in our tests on such compounds the gap in r²SCAN+U was typically a third of HSE06's."]}, "run_times": {"relaxation_and_ground_state": ["The learned potential PET-OMat, first guess at the structure, which DFT may not use (54 atoms): 11 s on 4 vCPUs (Intel Xeon).", "r²SCAN+U single point, 87 runs (spin-polarised): from 25 s (54 atoms, 16 k-points) to 2.5 min (108 atoms, 32 k-points) on 16 vCPUs (AMD EPYC), summing to 78 min.", "r²SCAN+U single point (54 atoms, 24 k-points, light settings): 53 s on 4 vCPUs (AMD EPYC).", "r²SCAN+U search for the lowest filling of the orbitals (54 atoms, 4 k-points, spin-polarised, light settings): 1.8 min on 4 vCPUs (AMD EPYC).", "r²SCAN+U search for the lowest filling of the orbitals (108 atoms, 4 k-points, spin-polarised, light settings): 58 s on 16 vCPUs (AMD EPYC).", "r²SCAN+U relaxation, 6 runs: from 43 s (54 atoms, 54 k-points, 3 steps) to 85 s (108 atoms, 2×2×2 k-mesh, spin-polarised, 6 steps) on 16 vCPUs (AMD EPYC), summing to 6.7 min.", "r²SCAN+U single point with band energies, 2 runs (108 atoms, 32 k-points, spin-polarised): 5.8 min (bands at 40 k-points) and 7.2 min (bands at 32 k-points) on 16 vCPUs (AMD EPYC).", "Together these used 26 vCPU-hours."]}}